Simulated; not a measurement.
{"formula": "Zr3PdPt2ZnAl2", "space_group": "Amm2", "property": "plasma frequency and Fermi velocity", "method": {"name": "r²SCAN", "program": "The DFT code and BoltzTraP2 26.3.1", "known_error": "In our tests on 28 metals, its plasma frequencies missed the measured ones by 13% in the median and were mostly too high, most of all in the magnets Fe and FeSn, at 1.7 and 2.6 times the measured."}, "notes": ["BoltzTraP2 interpolated the bands from 228 irreducible k-points. The sums over the Fermi surface are at 300 K, without spin–orbit coupling. The plasma frequency is Drude's, unscreened. All electrons are taken to have one mean free path λ, which isn't calculated. Correlations that make electrons heavier are left out."], "structure": {"cell": {"a": 3.534, "b": 12.37, "c": 7.234}, "sites": [["Zr", "2a", 0, 0, 0], ["Zr", "4d", 0, 0.1988, 0.3834], ["Pd", "2a", 0, 0, 0.5923], ["Pt", "4e", 0.5, 0.1701, 0.0841], ["Zn", "2b", 0.5, 0, 0.3236], ["Al", "4e", 0.5, 0.1275, 0.7192]], "relaxed_in": "r²SCAN", "starting_structure": "a calculated one from the Open Quantum Materials Database"}, "values": {"plasma_frequency_eV": 3.4, "rms_fermi_velocity_1e5_m_per_s": 3.73, "resistivity_times_mean_free_path_1e-16_ohm_m2": 19.4, "lowest_plasma_frequency_eV": 1.3, "highest_plasma_frequency_eV": 5.42, "resistivity_times_mean_free_path_along_best_axis_1e-16_ohm_m2": 8.67, "resistivity_times_mean_free_path_along_worst_axis_1e-16_ohm_m2": 78.0}, "ground_state": {"method": "r²SCAN", "program": "dft", "energy_above_hull_meV_per_atom": 0, "magnetic_order": "none"}, "notes_on_the_results": {"notes": ["The plasma frequency is 5.42 eV along a, 1.93 along c and 1.30 along b, with a root mean square of 3.40. On their own k-mesh, these sums have 0.56 states per eV and atom at the Fermi level.", "The resistivity times λ is 8.67 × 10⁻¹⁶ Ω m² along a, 38.1 along c and 78.0 along b, with a harmonic mean of 19.4."]}, "run_times": {"this_property": ["r²SCAN single point with band energies (9 atoms, 288 k-points, bands at 92 k-points): 30 s on 4 vCPUs (AMD EPYC).", "r²SCAN single point with band energies, 2 runs (9 atoms, 288 k-points): 14 s (bands at 320 k-points) and 16 s (bands at 228 k-points) on 16 vCPUs (AMD EPYC).", "BoltzTraP2, band interpolation and Boltzmann transport, 2 runs (9 atoms, 6 bands): 3 s (92 irreducible k-points) and 3 s (228 irreducible k-points) on 4 vCPUs (Intel Xeon).", "Together these used 10 vCPU-minutes."]}}